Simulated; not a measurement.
{"formula": "NiAl3", "space_group": "Pnma", "property": "surface energy and work function", "of": {"face": "(0 1 0)", "termination": "Al, with NiAl at 1.41 Å beneath it as cut"}, "method": {"name": "r²SCAN on a slab", "program": "dft", "known_error": "In our r²SCAN tests, work functions were 0.2 eV too low on average and up to 0.7 (37 faces of 16 crystals), and five elements' mean surface energies within 21% of measurement; compounds' are untested."}, "notes": ["The slab has no spin, so any moment that Ni would take up at the face is left out.", "The surface stress is rough: in our test on one face of a metal, it went from 0.8 to 1.9 N/m with the mesh and the thickness.", "The cut breaks 44.6 Al–Al (2.72 to 3.08 Å) and 12.8 Ni–Al (2.43 Å) bonds per nm², for the two new faces together.", "The slab is bare and stoichiometric. A learned potential (PET-OMat) chose its cut and starting positions, from which r²SCAN relaxed it. A reconstruction may have been missed, and no other thickness was tried."], "structure": {"cell": {"a": 6.587, "b": 7.306, "c": 4.761}, "sites": [["Ni", "4c", 0.1297, 0.25, 0.0559], ["Al", "4c", 0.4902, 0.25, 0.9159], ["Al", "8d", 0.1707, 0.5568, 0.8657]], "relaxed_in": "r²SCAN", "starting_structure": "a calculated one from the Materials Project", "slab": {"atoms": 32, "thickness_A": 14.6, "surface_cell": {"a": 4.76, "b": 6.59, "gamma": 90.0}}}, "values": {"surface_energy_J_per_m2": 1.62, "work_function_eV": 3.91, "tensile_surface_stress_averaged_over_directions_N_per_m": 1.1, "outer_atoms_move_out_from_slab_middle_A": {"Al": -0.19}}, "ground_state": {"method": "r²SCAN", "program": "dft", "energy_above_hull_meV_per_atom": 0, "magnetic_order": "none"}, "run_times": {"this_property": ["The learned potential PET-OMat, first guess at the structure, which DFT may not use (16 atoms): 10 s on 4 vCPUs (AMD EPYC).", "The learned potential PET-OMat, screening and relaxations of candidate slabs, 4 runs (at most 112 atoms): from 49 s (1 face) to 2.7 min (13 faces) on 16 vCPUs, summing to 5.9 min.", "r²SCAN relaxation in a fixed cell, 3 runs (cell with vacuum): from 54 s (32 atoms, 40 k-points, 4 steps) to 3.1 min (48 atoms, 32 k-points, 4 steps) on 16 vCPUs (AMD EPYC), summing to 5.3 min.", "r²SCAN single point, 6 runs: from 13 s (16 atoms, 972 k-points) to 2.5 min (48 atoms, 72 k-points, cell with vacuum) on 16 vCPUs, summing to 4.7 min.", "Together these used 4.3 vCPU-hours.", "These runs were for 3 cuts of its faces together."]}}